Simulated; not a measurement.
{"material": "amorphous SiO₂/largely crystalline HfO₂ with an oxide layer of 75% Ta and 25% Sn", "family": "dipole layers between amorphous silica and largely crystalline hafnia", "design": {"dopant": "Ta", "codopant": "Sn", "share": 25}, "added_cations_1e14_per_cm2": {"Sn": 1.81, "Ta": 5.44}, "method": "Learned potentials made this structure. NEP89 quenched the two films, and PET-MAD relaxed them, and then, with every mass set to 25 u, melted the middle of the stack at 5000 K, held it at 3200 K for 4.5 ps, cooled it to 1400 K in 9 ps and then to 100 K, and relaxed it. r²SCAN at 500 eV (PAW, Γ point, dipole correction) then relaxed it for up to 12 steps, towards 0.12 eV/Å. Atoms tagged 0 stayed where the potentials put them, and those tagged 2 moved as one body. The undoped stacks' and crystalline oxides' values were calculated beforehand in the DFT code, with the same PAW files. A threshold shift is the vacuum step of a blank, which is the same stack with a layer of HfO₂, less this stack's.", "check_against_measurements": "This method missed its check: for six elements, differences between mean shifts were 0.32 V off, where 0.25 was allowed and predicting no change gives 0.44. That supports a large change's direction, and not its size. The other quantities are unchecked. No measured shift was compared for Sn.", "limits": "There is no silicon channel, gate metal or fixed charge, and the layer was put at the interface by hand. The potentials have no explicit long-range electrostatics. PET-MAD's energies favour large dipoles more than r²SCAN's do, so it probably exaggerates differences between layers. The slab's free faces can set its gap. The melt's height is fixed by an assumed volume for each oxide, which the added thickness mostly repeats.", "note": "This is one small glass. Its step scatters from glass to glass by 0.6 to 1.2 V, depending on the layer, so only the mean of many is a prediction. A state's shares are as the DFT code divides it among the atoms, and another division would give other shares.", "zero_of_the_shifts": "The blank only adds HfO₂ to HfO₂, which should shift nothing, yet its vacuum step lies 0.26 ± 0.05 V from that of the stack with no layer, for an unknown cause. So the zero of these shifts is unsure by about that much, and those from the blank were mostly more negative than the measured ones. This layer's mean shift is negative from the blank and positive from the stack with no layer, so the calculation doesn't show which way it moves a threshold.", "threshold_shift_of_all_cells_V": {"mean": -0.155, "standard_error": 0.073, "cells": 118, "mean_from_the_stack_with_no_layer": 0.145}, "r2SCAN": {"vacuum_step_hafnia_less_silica_eV": 0.153, "slab_gap_eV": 3.393, "highest_filled_state_shares": {"O": 0.95, "Si": 0.0, "Hf": 0.05, "Sn": 0.0, "Ta": 0.0}, "lowest_empty_state_shares": {"O": 0.37, "Si": 0.02, "Hf": 0.05, "Sn": 0.03, "Ta": 0.54}, "threshold_shift_V": -0.927, "largest_force_left_eV_per_angstrom": 0.044, "dopants": {"Sn": {"effective_coordination_number": 5.25, "oxygen_bond_angstrom": 2.03, "share_of_its_oxygens_on_Si": 0.33, "share_of_its_oxygens_on_Hf": 0.33}, "Ta": {"effective_coordination_number": 5.31, "oxygen_bond_angstrom": 1.963, "share_of_its_oxygens_on_Si": 0.23, "share_of_its_oxygens_on_Hf": 0.7}}, "Si_O_Si_bridges": 42, "oxygens_on_one_Si": 12, "O_O_bonds": 0}, "structure_from_the_learned_potentials": {"cell_angstrom": [10.5, 10.5, 30.0], "elements": "O O O O O O Si O O O O Si O Si O O O O O O Si Si O O O Si O O Si Si O O Si O O O Si Si O O O Si O Si O Si O O O O O Si Si Si O O Si Si O Si O Si O Si O O O Si O O O Si O O O Hf O O O Hf Hf Hf O O O Hf Hf O O O O O O O O O O O Hf O O Hf O Hf O Hf O O Hf Hf O O Hf O O Hf Hf Hf O O O O O Hf Hf Hf O O O O O O Hf O O O Hf Hf O O Hf Hf O O O Sn Sn O O O O O O O O O O Ta Ta O Ta O Ta O Ta Ta O O O O O", "tags": "100011010110110101000100011010111101001101001011100110001101101100100010121122221211212212122221111112212112212121122112222121111212211211122212111111111111111111111111111", "positions_angstrom": [[1.844, 8.017, 12.73], [0.661, 9.747, 8.378], [6.392, 0.08, 6.114], [7.056, 6.276, 8.003], [9.572, 4.905, 15.529], [6.462, 4.587, 9.793], [3.548, 4.322, 8.625], [1.977, 4.485, 15.29], [1.014, 5.761, 5.756], [1.31, 9.641, 10.881], [5.193, 7.637, 15.907], [2.032, 4.522, 6.054], [4.791, 7.729, 12.972], [6.464, 8.734, 10.08], [0.21, 8.219, 6.26], [8.921, 2.182, 9.693], [8.786, 9.761, 7.103], [3.941, 5.326, 9.883], [6.623, 9.384, 8.528], [3.448, 2.837, 9.273], [7.683, 5.137, 8.934], [5.692, 9.059, 12.94], [4.848, 4.446, 7.656], [6.923, 8.059, 6.178], [3.56, 4.6, 5.403], [10.437, 5.691, 9.685], [4.888, 2.97, 13.052], [0.083, 6.417, 8.167], [1.491, 10.489, 9.552], [8.781, 2.547, 8.128], [8.013, 8.804, 10.614], [2.851, 5.679, 12.962], [10.18, 1.018, 17.544], [5.248, 9.888, 14.313], [0.452, 0.403, 6.0], [10.078, 2.499, 11.856], [10.4, 6.648, 6.557], [6.131, 1.59, 6.681], [0.357, 4.087, 9.766], [5.845, 7.206, 10.19], [1.228, 3.154, 5.606], [5.437, 5.648, 10.521], [7.602, 1.926, 7.24], [0.953, 1.858, 6.567], [0.817, 6.281, 10.967], [5.069, 4.354, 6.049], [8.83, 5.75, 9.958], [5.649, 9.542, 11.317], [7.339, 2.925, 12.033], [2.431, 1.623, 7.176], [10.278, 2.245, 7.621], [10.414, 2.614, 10.25], [8.587, 2.038, 12.466], [3.51, 1.493, 8.368], [5.62, 2.829, 5.729], [5.017, 1.381, 7.834], [8.393, 9.347, 12.094], [6.233, 3.843, 12.858], [8.871, 6.285, 6.07], [1.436, 6.435, 12.507], [0.988, 1.491, 9.902], [7.275, 6.494, 6.412], [5.745, 5.208, 12.07], [0.892, 9.26, 12.371], [2.263, 4.556, 7.666], [8.531, 4.134, 7.996], [8.421, 0.479, 12.14], [10.399, 9.663, 6.933], [6.222, 5.468, 5.657], [3.064, 0.186, 9.177], [1.017, 0.056, 13.369], [7.186, 9.444, 6.993], [4.647, 5.12, 15.01], [3.931, 10.272, 24.585], [0.266, 7.19, 16.983], [8.987, 8.148, 20.517], [9.168, 2.626, 22.584], [7.427, 7.832, 24.54], [7.433, 10.275, 24.588], [5.678, 3.873, 24.168], [7.514, 5.233, 19.269], [7.43, 1.215, 23.062], [0.446, 1.863, 20.88], [3.748, 2.781, 15.904], [3.929, 2.579, 24.535], [1.977, 8.32, 20.534], [3.934, 6.46, 23.062], [9.18, 0.096, 22.774], [0.503, 6.696, 20.902], [3.928, 5.023, 24.593], [3.482, 4.688, 17.562], [2.174, 2.619, 22.582], [0.434, 5.019, 24.597], [9.175, 7.873, 22.582], [5.682, 0.096, 22.77], [7.025, 4.09, 14.246], [4.05, 9.216, 20.684], [5.174, 9.04, 18.489], [2.28, 2.691, 20.45], [7.359, 6.688, 20.948], [0.891, 4.711, 17.348], [5.683, 9.124, 24.16], [5.676, 2.623, 22.579], [3.898, 5.311, 19.513], [7.428, 5.024, 24.597], [0.357, 5.845, 19.004], [9.172, 2.235, 14.007], [0.424, 2.577, 24.538], [9.177, 3.874, 24.172], [3.969, 0.084, 19.137], [5.682, 5.344, 22.778], [2.154, 9.75, 18.983], [7.43, 6.463, 23.067], [2.091, 7.21, 18.797], [0.35, 10.157, 16.975], [2.184, 9.121, 24.16], [0.434, 6.457, 23.065], [9.048, 2.586, 20.426], [1.952, 2.81, 13.019], [2.19, 7.868, 22.575], [7.423, 2.581, 24.54], [3.937, 7.83, 24.533], [9.182, 5.347, 22.785], [1.72, 8.713, 17.254], [3.93, 1.21, 23.06], [5.29, 4.086, 16.765], [0.174, 9.18, 20.537], [7.304, 8.825, 13.166], [1.902, 4.524, 19.732], [0.439, 7.828, 24.532], [3.078, 2.138, 18.535], [2.182, 5.341, 22.775], [9.181, 9.126, 24.165], [7.222, 9.114, 20.279], [9.548, 4.432, 19.658], [0.432, 10.268, 24.591], [8.178, 3.568, 15.751], [5.819, 2.715, 20.459], [7.434, 1.455, 20.998], [2.178, 0.093, 22.771], [0.429, 1.209, 23.065], [2.18, 3.873, 24.168], [5.551, 4.101, 18.851], [5.683, 7.872, 22.575], [7.775, 2.917, 18.745], [3.9, 6.883, 14.484], [3.4, 3.782, 14.041], [7.209, 4.869, 17.007], [9.854, 8.797, 12.475], [4.062, 3.854, 20.84], [0.673, 2.194, 18.026], [3.893, 1.336, 20.862], [3.483, 9.913, 16.754], [9.016, 1.732, 16.559], [1.218, 2.043, 15.555], [3.901, 6.752, 20.93], [9.002, 6.828, 18.981], [0.658, 1.834, 13.864], [5.646, 8.062, 20.276], [5.691, 6.54, 19.092], [5.236, 9.42, 16.238], [7.301, 4.035, 20.879], [7.353, 1.269, 17.841], [6.881, 10.194, 16.781], [2.173, 3.197, 17.099], [0.657, 5.862, 15.65], [5.753, 1.2, 18.896], [9.082, 0.717, 18.774], [0.406, 6.129, 13.706], [6.492, 2.407, 16.483], [2.3, 7.37, 15.575]]}, "structure_after_r2SCAN": {"cell_angstrom": [10.5, 10.5, 30.0], "elements": "O O O O O O Si O O O O Si O Si O O O O O O Si Si O O O Si O O Si Si O O Si O O O Si Si O O O Si O Si O Si O O O O O Si Si Si O O Si Si O Si O Si O Si O O O Si O O O Si O O O Hf O O O Hf Hf Hf O O O Hf Hf O O O O O O O O O O O Hf O O Hf O Hf O Hf O O Hf Hf O O Hf O O Hf Hf Hf O O O O O Hf Hf Hf O O O O O O Hf O O O Hf Hf O O Hf Hf O O O Sn Sn O O O O O O O O O O Ta Ta O Ta O Ta O Ta Ta O O O O O", "tags": "100011010110110101000100011010111101001101001011100110001101101100100010121122221211212212122221111112212112212121122112222121111212211211122212111111111111111111111111111", "positions_angstrom": [[1.743, 8.0, 12.674], [0.661, 9.747, 8.378], [6.392, 0.08, 6.114], [7.056, 6.276, 8.003], [9.189, 4.97, 15.19], [6.432, 4.601, 9.756], [3.548, 4.322, 8.625], [1.629, 4.458, 15.031], [1.014, 5.761, 5.756], [1.25, 9.647, 10.872], [4.905, 7.612, 15.753], [2.032, 4.522, 6.054], [4.647, 7.689, 12.827], [6.405, 8.727, 10.049], [0.21, 8.219, 6.26], [8.892, 2.143, 9.668], [8.786, 9.761, 7.103], [3.894, 5.356, 9.839], [6.623, 9.384, 8.528], [3.448, 2.837, 9.273], [7.683, 5.137, 8.934], [5.535, 9.034, 12.852], [4.848, 4.446, 7.656], [6.923, 8.059, 6.178], [3.56, 4.6, 5.403], [10.405, 5.677, 9.642], [4.617, 2.989, 12.806], [0.083, 6.417, 8.167], [1.484, 10.496, 9.559], [8.781, 2.547, 8.128], [7.941, 8.743, 10.593], [2.69, 5.645, 12.784], [9.816, 1.037, 17.37], [5.005, 9.875, 14.153], [0.452, 0.403, 6.0], [9.913, 2.482, 11.818], [10.4, 6.648, 6.557], [6.131, 1.59, 6.681], [0.309, 4.072, 9.776], [5.779, 7.211, 10.108], [1.228, 3.154, 5.606], [5.389, 5.67, 10.464], [7.602, 1.926, 7.24], [0.953, 1.858, 6.567], [0.816, 6.358, 10.8], [5.069, 4.354, 6.049], [8.811, 5.744, 9.956], [5.558, 9.54, 11.231], [7.131, 2.864, 11.901], [2.431, 1.623, 7.176], [10.278, 2.245, 7.621], [10.37, 2.596, 10.251], [8.385, 2.008, 12.377], [3.51, 1.493, 8.368], [5.62, 2.829, 5.729], [5.017, 1.381, 7.834], [8.272, 9.309, 12.073], [6.01, 3.79, 12.711], [8.871, 6.285, 6.07], [1.314, 6.438, 12.358], [0.969, 1.497, 9.907], [7.275, 6.494, 6.412], [5.651, 5.224, 11.996], [0.783, 9.246, 12.346], [2.263, 4.556, 7.666], [8.531, 4.134, 7.996], [8.288, 0.443, 12.05], [10.399, 9.663, 6.933], [6.222, 5.468, 5.657], [3.064, 0.186, 9.177], [0.883, 0.016, 13.358], [7.186, 9.444, 6.993], [4.379, 5.116, 14.81], [3.435, 10.318, 24.283], [-0.131, 7.225, 16.655], [8.555, 8.198, 20.214], [8.671, 2.672, 22.281], [6.931, 7.878, 24.237], [6.937, 10.321, 24.285], [5.182, 3.919, 23.865], [7.072, 5.282, 18.997], [6.934, 1.261, 22.76], [-0.039, 1.901, 20.616], [3.414, 2.783, 15.68], [3.432, 2.626, 24.232], [1.55, 8.338, 20.234], [3.437, 6.506, 22.759], [8.684, 0.142, 22.471], [0.028, 6.727, 20.583], [3.432, 5.069, 24.291], [3.09, 4.735, 17.269], [1.677, 2.665, 22.28], [-0.063, 5.065, 24.295], [8.679, 7.919, 22.28], [5.186, 0.143, 22.468], [6.73, 4.007, 14.12], [3.63, 9.254, 20.396], [4.751, 9.1, 18.19], [1.783, 2.714, 20.146], [6.879, 6.749, 20.646], [0.446, 4.718, 17.048], [5.187, 9.171, 23.857], [5.18, 2.669, 22.277], [3.425, 5.358, 19.23], [6.932, 5.07, 24.295], [-0.11, 5.893, 18.699], [8.931, 2.216, 13.91], [-0.073, 2.623, 24.236], [8.681, 3.92, 23.87], [3.535, 0.15, 18.875], [5.186, 5.39, 22.475], [1.76, 9.756, 18.678], [6.934, 6.509, 22.765], [1.664, 7.215, 18.5], [-0.034, 10.194, 16.733], [1.688, 9.168, 23.858], [-0.062, 6.503, 22.762], [8.582, 2.643, 20.162], [1.746, 2.716, 12.875], [1.693, 7.915, 22.273], [6.927, 2.627, 24.238], [3.441, 7.876, 24.231], [8.685, 5.393, 22.483], [1.336, 8.725, 16.958], [3.434, 1.257, 22.758], [4.944, 4.07, 16.551], [-0.258, 9.208, 20.213], [7.15, 8.805, 13.114], [1.436, 4.528, 19.376], [-0.058, 7.874, 24.229], [2.719, 2.168, 18.253], [1.686, 5.387, 22.472], [8.685, 9.172, 23.863], [6.775, 9.164, 19.977], [9.089, 4.484, 19.35], [-0.065, 10.314, 24.288], [7.884, 3.587, 15.629], [5.348, 2.772, 20.185], [6.955, 1.502, 20.689], [1.682, 0.139, 22.469], [-0.067, 1.255, 22.762], [1.683, 3.919, 23.865], [5.123, 4.164, 18.605], [5.187, 7.918, 22.273], [7.353, 2.951, 18.477], [3.658, 6.89, 14.314], [3.143, 3.77, 13.854], [6.842, 4.908, 16.801], [9.747, 8.779, 12.432], [3.562, 3.888, 20.537], [0.309, 2.215, 17.882], [3.39, 1.364, 20.575], [3.076, 9.887, 16.408], [8.677, 1.766, 16.387], [0.905, 2.042, 15.442], [3.384, 6.799, 20.634], [8.546, 6.886, 18.67], [0.42, 1.799, 13.737], [5.219, 8.096, 20.022], [5.206, 6.602, 18.813], [4.884, 9.393, 16.11], [6.842, 4.082, 20.603], [6.958, 1.263, 17.629], [6.552, 10.192, 16.579], [1.797, 3.248, 16.872], [0.306, 5.862, 15.374], [5.309, 1.248, 18.617], [8.686, 0.726, 18.564], [0.17, 6.097, 13.416], [6.154, 2.407, 16.249], [2.001, 7.313, 15.353]]}, "run_times": ["melt and quench of 2 cells with the learned potential PET-MAD, 64 runs (171 atoms): 2,475 to 5,397 s each on 4 vCPUs (AMD EPYC, Intel Xeon).", "r²SCAN relaxation, 128 runs (171 atoms): 139 to 2,448 s each on 16 vCPUs (AMD EPYC, Intel Xeon).", "HSE06 single point, 4 runs (171 atoms): 484 to 1,053 s each on 16 vCPUs (AMD EPYC, Intel Xeon)."]}